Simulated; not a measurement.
{"material": "amorphous Hf₅₂Si₃₂La₁₆ oxide", "nominal_atomic_percent": {"Hf": 17.81, "La": 5.48, "O": 65.75, "Si": 10.96}, "how_its_cells_were_made": "The learned potential PET-MAD-S 1.6 cooled 6 melts of about 101 atoms (starting temperature 4200 to 4400 K) at 92 to 98 K/ps, with its pressure corrected to DFT's, to 45% of their starting temperature, and then to 300 K in a few ps. VASP, in r²SCAN+rVV10 without spin, then relaxed each glass's atoms and volume at 0 K. Springs kept the hot anions from pairing. So fast a quench leaves more disorder than a real glass has, and the composition may really crystallise or unmix.", "cells": 6, "density": {"method": "The volume that VASP's r²SCAN+rVV10 gave after the learned potential's quench.", "known_error": "It was 4% from the measured density (root mean square) in 45 oxide glasses and dense films.", "g_per_cm3": 6.64}, "thermal_conductivity": {"method": "Calculated by the harmonic theory of Allen and Feldman, in r²SCAN+rVV10 without spin, by our plane-wave PAW DFT code. That relaxed each cell's atoms again at its volume, to 0.003 eV/Å, and found its force constants by perturbation theory, at 500 eV and Γ. They were interpolated to 4×4×4 wavevectors, with the long-ranged forces of the Born charges. A mode's diffusivity sums its couplings to the others by the heat flux, and we gave that sum's delta function a Gaussian's standard deviation of 1.2 to 1.3 meV, which is four spacings of the lower half of the modes. The modes have Bose–Einstein statistics, and the structure is frozen at every temperature. Anharmonicity, the long free paths of sound waves, any electrons' heat and a film's interfaces are left out.", "known_error": "It usually reads low, and it failed its check on films. For about 55 bulk oxide glasses at room temperature, it gave a median 0.8 of the measured value, and 0.65 to 1.1 for eight in ten. About a quarter of those were measured as diffusivities, which we multiplied by our own heat capacities. For 19 oxide and nitride films the median was 0.8 too, but that range was 0.5 to 1.6, and it predicted the changes between one laboratory's films no better than assuming none. In–Zn and In–Ga–Zn oxides read 0.45 to 0.75, and no oxide of Hf or Zr could be checked. Other temperatures are nearly unchecked, and the cold values can be much lower still, as Si₃N₄'s was at 100 K.", "numerical_tests": "In tests on three to fourteen oxide cells each, other k-points, a higher cutoff or HSE06 moved the value at 300 K by under 2%. Twice the atoms moved Al₂O₃'s by 2%, and SiO₂'s by −1 ± 8%. VASP's force constants, with our own sum, agreed within 3% in two cells.", "at_300_k_w_per_m_k": 0.651, "its_standard_error_over_the_cells": 0.02, "by_cell_at_300_k_w_per_m_k": {"1": 0.576, "2": 0.674, "3": 0.64, "4": 0.63, "5": 0.694, "6": 0.694}, "thermal_diffusivity_at_300_k_mm2_per_s": 0.292, "by_temperature_w_per_m_k": {"100 K": 0.337, "150 K": 0.455, "200 K": 0.542, "250 K": 0.605, "300 K": 0.651, "400 K": 0.711, "500 K": 0.746, "600 K": 0.767}}, "minimum_thermal_conductivity": {"method": "Cahill and Pohl's formula, for comparison, with the speeds of sound from Voigt's averages of VASP's r²SCAN+rVV10 elastic constants. For those a learned potential proposed how the ions follow a strain.", "known_error": "For about 75 oxides and nitrides, the value at 300 K was a median 1.0 times the measured one, and 0.7 to 1.6 for eight in ten. Such cells' Young's moduli average about a fifth under the measured ones, so the speeds are probably a tenth low.", "longitudinal_and_transverse_speeds_km_per_s": [4.54, 2.43], "at_300_k_w_per_m_k": 0.85, "at_high_temperature_w_per_m_k": 0.93}, "thermodynamics": {"method": "Our harmonic sums over the same r²SCAN+rVV10 modes of our DFT code, at constant volume.", "known_error": "They weren't checked against measurements. They leave out anharmonicity, expansion, the glass transition and the configurational entropy.", "heat_capacity_j_per_g_k": {"100 K": 0.142, "150 K": 0.209, "200 K": 0.262, "250 K": 0.303, "300 K": 0.335, "400 K": 0.379, "500 K": 0.405, "600 K": 0.422}, "vibrational_entropy_at_300_k_j_per_k_and_mole_of_atoms": 19.1, "zero_point_energy_mev_per_atom": 77.0}, "vibrations": {"method": "Our sums over the same harmonic r²SCAN+rVV10 modes and Allen–Feldman diffusivities of our DFT code, with the cells pooled. A participation ratio is 1 where all atoms share a mode's energy equally.", "known_error": "They weren't checked against measurements. In four cells of various glasses, VASP's wavenumbers agreed within about 5 cm⁻¹ (root mean square). So small a cell describes the lowest band poorly, and overstates a localised mode's participation ratio.", "columns": ["per cent of the modes", "their mean diffusivity in mm²/s", "per cent of the conductivity at 300 K", "their mean participation ratio at Γ", "per cent of the infrared intensity at Γ, by the Born charges of every cell"], "by_wavenumber_per_cm": {"0 to 100": [10.0, 0.502, 23.8, 0.2, 1.0], "100 to 200": [17.7, 0.319, 26.0, 0.3, 5.3], "200 to 300": [14.2, 0.25, 15.2, 0.36, 11.7], "300 to 400": [12.6, 0.251, 12.0, 0.33, 14.1], "400 to 500": [12.1, 0.252, 10.1, 0.31, 15.3], "500 to 600": [10.7, 0.244, 7.2, 0.29, 12.3], "600 to 700": [5.8, 0.23, 3.1, 0.22, 7.9], "700 to 800": [4.2, 0.126, 1.0, 0.12, 5.1], "800 to 900": [4.1, 0.089, 0.5, 0.09, 7.5], "900 to 1000": [5.0, 0.112, 0.6, 0.09, 10.0], "1000 to 1100": [3.2, 0.178, 0.5, 0.09, 9.0], "1100 to 1200": [0.3, 0.113, 0.0, 0.03, 0.6], "1200 to 1300": [0.1, 0.058, 0.0, 0.02, 0.2]}}, "dielectric_response": {"method": "Perturbation theory in r²SCAN+rVV10 by our DFT code, on a shifted 2×2×2 mesh, with the ions' part from the harmonic modes at Γ. One soft mode can dominate that part in a cell, so these are medians over every cell.", "known_error": "These weren't themselves checked against measurements. In 356 oxide cells both constants were a median 2% above those of a method in VASP, whose static constant erred by about 25% against measured oxides. That one was 1.6 to 1.8 times too high for five of nine films with much La or Zr, and only 0.4 to 0.6 of the four highest measured constants, those of Nb₂O₅, SrTa₂O₆, LaLuO₃ and a bismuth borate.", "electronic_dielectric_constant": 3.62, "static_dielectric_constant": 14.3, "mean_born_charges_e": {"Hf": 4.73, "La": 4.17, "O": -2.21, "Si": 3.43}}, "run_times": ["r²SCAN+rVV10 relaxation, perturbation theory with a field and Allen–Feldman sums in our DFT code, 6 runs (97 to 102 atoms): 510 to 1,536 s each on 16 vCPUs (AMD EPYC, Intel Xeon)."]}